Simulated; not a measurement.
{"formula": "LiMgBr3", "space_group": "C2/m", "property": "effective masses", "method": {"name": "r²SCAN+rVV10 without spin–orbit coupling or phonons, as the bare bands' conductivity masses, averaged over each edge's carriers at 300 K", "program": "The DFT code and BoltzTraP2 26.3.1", "known_error": "In our tests against HSE06 with spin–orbit coupling, r²SCAN's mean masses were 8% off for the electrons of 12 semiconductors and 13% off for the holes of nine, which were mostly too light."}, "notes": ["A carrier's mass is the harmonic mean over directions.", "The distance to the next band is the least at one k-point, among the states within 0.1 eV of the edge.", "Coordinates of k are in the reciprocal axes of the conventional cell.", "The remaining notes are on the crystal's structure and ground state.", "The gap of a halide in r²SCAN+rVV10 is typically 25 to 35% too narrow, by our tests."], "structure": {"cell": {"a": 6.655, "b": 11.585, "c": 6.669, "beta": 109.71}, "sites": [["Li", "4g", 0, 0.1657, 0], ["Mg", "4h", 0, 0.3347, 0.5], ["Br", "4i", 0.2609, 0, 0.2558], ["Br", "8j", 0.2475, 0.3236, 0.2546]], "relaxed_in": "r²SCAN+rVV10", "starting_structure": "a calculated one from the Alexandria database"}, "values": {"electron_mass_mₑ": 0.34, "electron_masses_by_direction_mₑ": {"along [101]": 0.31, "along b": 0.36, "along [10−1]": 0.36}, "electron_density_of_states_mass_mₑ": 0.33, "effective_density_of_conduction_states_at_300_K_per_cm3": 4.9e+18, "conduction_bottom_at": "Γ", "distance_to_the_next_conduction_band_eV": 1.09, "hole_mass_mₑ": 1.7, "hole_masses_by_direction_mₑ": {"at 6° from [101]": 1.1, "at 6° from [10−1]": 1.8, "along b": 4.0}, "hole_density_of_states_mass_mₑ": 5.1, "effective_density_of_valence_states_at_300_K_per_cm3": 2.9e+20, "valence_top_at": "zone-boundary point k = (0, 1, 0)", "distance_to_the_next_valence_band_eV": 0.0}, "ground_state": {"method": "r²SCAN+rVV10", "program": "dft", "energy_above_hull_meV_per_atom": 30, "magnetic_order": "none"}, "notes_on_the_results": {"notes": ["The valence band comes within 0.02 eV of its top at Γ too."]}, "run_times": {"this_property": ["r²SCAN+rVV10 single point with band energies, 5 runs (10 atoms, 36 k-points): from 4 s (bands at 77 k-points) to 16 s (bands at 320 k-points) on 16 vCPUs, summing to 42 s.", "BoltzTraP2, band interpolation and Boltzmann transport (10 atoms, 6 bands, 599 irreducible k-points): 9 s on 4 vCPUs (AMD EPYC).", "Together these used 12 vCPU-minutes."]}}